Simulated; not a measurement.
{"formula": "Hf2MoFe3", "space_group": "R-3m", "property": "Bader charges", "method": {"name": "r²SCAN, with Bader's analysis of the density", "program": "our DFT code", "known_error": "In our tests on over 100 crystals, our DFT code's and VASP's mean charges of an element differed by 0.01 e in the median, and by about 0.3 e at most, in perchlorates, where our DFT code's match a calculation with all the electrons."}, "notes": ["A Bader charge is not an oxidation state: in a salt it's usually smaller, and in an alloy it also counts how the atoms share the space.", "Our own script averages the atoms' charges, and gives any maximum of the density on a bond between two like atoms of a non-metal or metalloid to those atoms.", "Electrons between the atoms, as in an electride, count as an atom's unless the density has a maximum there.", "The values leave out spin–orbit coupling.", "The remaining notes are on the crystal's structure and ground state.", "r²SCAN puts the magnetic metals Cr, Fe and Co too low in energy beside many of their compounds, so one that has been made can seem unstable, most of all where that element is among its competing phases.", "r²SCAN can give a metal moments that are too large, or that the real one lacks, and can choose the wrong order."], "structure": {"cell": {"a": 5.05, "c": 12.481}, "sites": [["Hf", "6c", 0, 0, 0.376], ["Mo", "3a", 0, 0, 0], ["Fe", "9d", 0.5, 0, 0.5]], "relaxed_in": "r²SCAN", "starting_structure": "a calculated one from the Alexandria database"}, "values": {"mean_charges_e": {"Hf": 1.29, "Mo": -0.79, "Fe": -0.6}, "mean_basin_volumes_Å3": {"Hf": 14.6, "Mo": 18.8, "Fe": 14.6}}, "ground_state": {"method": "r²SCAN", "program": "our DFT code", "energy_above_hull_meV_per_atom": 87, "magnetic_order": "antiferromagnetic"}, "run_times": {"this_property": ["Our DFT code, r²SCAN single point with Bader charges (12 atoms, 500 k-points, spin-polarised): 36 s on 16 vCPUs (AMD EPYC)."]}}